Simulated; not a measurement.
{"step": "Pt(CH3)2* + H* → Pt(CH3)* + CH4*", "face": "PtSi(011)", "about": "Part of a network of reactions for the thermal atomic layer deposition of PtSi on itself. The slab was cut from the crystal at rev-vdW-DF2's lattice (a = 5.657, b = 3.626, c = 5.967 Å), and is 8.2 Å thick, with its lowest 50% of atoms held and Si outermost. In rev-vdW-DF2 it had the lowest surface energy of 37 endings of 9 low-index faces that aren't polar, each in its smallest cell, at chemical potentials midway between those of the film's equilibria with its two neighbouring solids. In rev-vdW-DF2's tests of this slab with Cl, CO and an adatom, a finer k-mesh than the energies' moved an energy of adsorption by up to 0.02 eV (1.4%), and more held layers by 0.11 eV (9.7%), where the percentages are of those energies' mean size.", "method": "Plane-wave PAW DFT in our DFT code. rev-vdW-DF2 made the structures and vibrations, from starts that learned potentials proposed, and r²SCAN+rVV10, optB88-vdW and RPBE are single points on those structures. optB88-vdW is close kin to rev-vdW-DF2, so their agreement shows little, and RPBE has no dispersion, so it binds large fragments too weakly. A star marks what is adsorbed. Each fragment is alone in its cell on a clean face, where a film that grows is crowded and rough. Energies are electronic, with no zero-point energy unless they say so. The slab is Pt48Si48, with its lowest 48 atoms held, in a cell of 1.58 nm² by 27.5 Å, with a dipole correction. Its k-mesh is 2×2 shifted for structures and 2×2 shifted for energies, which are extrapolated from a Gaussian smearing of 0.2 eV. Each energy had a search for lower electronic states. rev-vdW-DF2's also tested for a magnet, and the other methods have spin only where it found one. Wavenumbers are with the slab held still, so by the reduced mass the stretch of a bond to one of its atoms is too low, by up to about half where that atom is much the lighter. Reactants and products are each at their lowest found, and apart, from runs that aren't among those timed here. Atoms count as bonded within 1.22 times the sum of their covalent radii plus 0.1 Å, and hollows of different stacking aren't told apart.", "search": "The learned potential PET-MAD began 18 scans and 40 guesses with the bonds half made, and refined the lowest, which it also tried at 24 other places. Another learned potential climbed from 32 copies of the lowest tops. DFT tried 3 of the lowest paths, and a lower one may exist. Moves between sites and conformers are taken to be faster than the step. One calculator jumped between all these structures, which is the likely cause of any warning on its trajectory's energy.", "known_errors": ["Against 15 barriers of small molecules on Ru, Rh, Ir and NiAl, derived from measurements (three are those of functionals that match molecular beams, one of them RPBE), the mean absolute error was 0.41 eV (46% of the mean size) in rev-vdW-DF2, 0.50 (55%) in r²SCAN+rVV10, 0.35 (39%) in optB88-vdW and 0.16 (18%) in RPBE. On average rev-vdW-DF2 put the 7 from the gas 0.56 eV (77%) too low, the 5 splittings on the surface 0.29 eV (31%) too low and the 3 recombinations 0.28 eV (22%) too high. In rev-vdW-DF2, 29 differences between them of over 0.2 eV (0.87 on average) were 58% off, and 86% had the right sign. So rev-vdW-DF2 missed our pass mark (0.2 eV and 25%, with differences under 50% off and 85% right in sign). RPBE met it. Trends between faces are barely tested. No measured case had a halogen, a precursor or a large ligand, or was on Mo or a silicide.", "In all 26 whole reactions that were checked against tabulated enthalpies (of metal halides, carbonyls and RuO₄), all four methods put the way from the gaseous precursor to the film too far uphill, by a mean 1.6 to 1.9 eV a molecule (47% to 57% of the mean size). Their spread doesn't show this error, and how it's shared among the steps is unknown.", "A random 162 steps were searched again on PET-MAD alone, about three times as hard and from another seed. In rev-vdW-DF2 its top was over 0.1 eV lower (about 14% of a typical barrier) in 24, and that much higher in 11. Only 10 of the lower ones were converged saddles that lead to the products, and those were at most 0.5 eV lower.", "As a test of the program alone, VASP made r²SCAN+rVV10 single points on the same structures for 1099 steps of smaller fragments without spin. Its barriers differed from our DFT code's by a mean 0.004 eV (0.6% of their mean size), and by at most 0.03."], "outcome": "The top is a saddle that was converged on DFT's forces, with a negative curvature along its mode. DFT relaxations from its two sides gave the structures before and after it. Those could stop at 0.05 eV/Å, so either may be a shelf and no true minimum.", "top_above_the_reactants_eV": {"rev-vdW-DF2": 1.26, "r²SCAN+rVV10": 1.39, "optB88-vdW": 1.31, "RPBE": 1.34, "range": "0.13 eV, 10% of their mean size (0.13 eV without RPBE)"}, "reaction_energy_eV": {"rev-vdW-DF2": 0.22, "r²SCAN+rVV10": 0.41, "optB88-vdW": 0.17, "RPBE": 0.01, "range": "0.40 eV, 198% of their mean size (0.24 eV without RPBE)", "signs": "too near zero to tell"}, "rates": {"about": "By transition-state theory, at kT/h over the highest in free energy of the top and the two sides, with no tunnelling, diffusion or count of equivalent paths. Where two fragments meet, a constant is per site, and is to be multiplied by both coverages. The adsorbate's atoms vibrate harmonically on a rigid slab, with imaginary modes and those under 50 cm⁻¹ raised to that, which understates the entropy of what is loosely bound.", "°C": [200, 300, 400], "forward": {"rev-vdW-DF2_zero_point_change_to_the_top_eV": -0.02, "rev-vdW-DF2_prefactor_over_the_top_at_300_°C_per_s": "8.1e+12", "log10_rate_constant_per_s": {"rev-vdW-DF2": [-0.2, 2.1, 3.7], "r²SCAN+rVV10": [-1.7, 0.9, 2.7], "optB88-vdW": [-0.8, 1.6, 3.4], "RPBE": [-1.1, 1.4, 3.1], "range": [1.5, 1.2, 1.0], "range_without_RPBE": [1.5, 1.2, 1.0]}}, "backward": {"rev-vdW-DF2_zero_point_change_to_the_top_eV": -0.06, "rev-vdW-DF2_prefactor_over_the_top_at_300_°C_per_s": "2.6e+10", "log10_rate_constant_per_s": {"rev-vdW-DF2": [0.1, 1.8, 3.1], "r²SCAN+rVV10": [0.7, 2.3, 3.5], "optB88-vdW": [-1.0, 0.9, 2.3], "RPBE": [-3.0, -0.7, 0.9], "range": [3.7, 3.0, 2.6], "range_without_RPBE": [1.7, 1.4, 1.2]}}}, "in_rev-vdW-DF2": {"apart": {"Pt(CH3)2*": "Pt to 2 Pt and 2 Si", "H*": "H to 1 Si", "Pt(CH3)*": "Pt to 2 Pt and 2 Si", "CH4*": "no bond to the slab"}, "along_the_path": {"before": {"eV_against_the_top_on_the_structures_mesh": -0.26, "parting_Pt1–C6_Å": 2.18, "forming_C6–H10_Å": 2.48, "bonded": "Pt to 2 Pt and 2 Si"}, "top": {"eV_against_the_top_on_the_structures_mesh": 0.0, "parting_Pt1–C6_Å": 2.21, "forming_C6–H10_Å": 1.66, "bonded": "Pt to 2 Pt and 2 Si"}, "after": {"eV_against_the_top_on_the_structures_mesh": -0.95, "parting_Pt1–C6_Å": 4.14, "forming_C6–H10_Å": 1.1, "bonded": "Pt to 2 Pt and 2 Si"}}, "at_the_top": {"bonds_to_the_slab_Å": {"Pt1–Si(s)": [2.37, 2.4], "Pt1–Pt(s)": [2.79, 3.08]}, "own_bonds_Å": {"Pt1–C2": 2.13, "Pt1–C6": 2.21, "Pt1–H10": 1.58}, "bader_charge_e": -0.31, "bader_charges_e": {"Pt1": -0.3, "C2": -0.13, "C6": -0.12}, "work_function_eV": {"clean": 5.07, "with_it": 4.62}, "d_band_centre_of_the_bonded_atoms_when_clean_eV": -3.4, "largest_move_of_a_slab_atom_Å": 0.09, "wavenumbers_cm-1": "735i 41 55 79 93 109 121 132 165 180 409 439 479 752 798 814 872 1164 1190 1394 1402 1413 1418 2157 2942 2964 3039 3053 3058 3089", "structure_Å": "Pt1 0.00 0.00 1.42; C2 1.03 -1.55 2.45; H3 0.41 -1.91 3.29; H4 1.94 -1.07 2.83; H5 1.29 -2.39 1.79; C6 0.06 1.15 3.31; H7 -0.63 1.99 3.37; H8 0.01 0.51 4.20; H9 1.09 1.50 3.16; H10 -1.07 0.17 2.58; Pt(s) 0.99 -0.30 -1.18; Pt(s) -1.79 0.61 -1.01; Si(s) 0.20 1.86 -0.08; Si(s) -1.02 -1.55 -0.05"}}, "doubts": ["Some of these results are doubtful; see the notes after them."], "notes_on_the_results": {"doubts": ["Pt(CH3)2* has a pose 0.10 eV lower in rev-vdW-DF2 that counts as broken, though its Pt–C distance is only 2.73 Å, so its energy depends on where a bond is taken to end."]}, "run_times": ["a search for a fragment's poses with the learned potential PET-MAD (105 atoms): 608 s on 16 vCPUs (AMD EPYC).", "a search for a step's saddles with the learned potential PET-MAD (106 atoms): 1,365 s on 16 vCPUs (Intel Xeon).", "rev-vdW-DF2 search for a saddle and its ends in our DFT code, with the learned potential PET-MAD choosing the steps, 2 runs (106 atoms): 767 to 2,648 s each on 16 vCPUs (AMD EPYC).", "rev-vdW-DF2 relaxation of a slab in our DFT code (96 atoms): 43 s on 16 vCPUs (AMD EPYC).", "rev-vdW-DF2 single point on a slab in our DFT code, with a search for lower electronic states, 3 runs (96 to 106 atoms): 36 to 480 s each on 16 vCPUs (AMD EPYC, Intel Xeon).", "r²SCAN+rVV10 single point on a slab in our DFT code, with a search for lower electronic states, 2 runs (96 to 106 atoms): 139 to 511 s each on 16 vCPUs (AMD EPYC, Intel Xeon).", "optB88-vdW single point on a slab in our DFT code, with a search for lower electronic states, 2 runs (96 to 106 atoms): 39 to 86 s each on 16 vCPUs (AMD EPYC, Intel Xeon).", "RPBE single point on a slab in our DFT code, with a search for lower electronic states, 2 runs (96 to 106 atoms): 25 to 48 s each on 16 vCPUs (AMD EPYC).", "searches for saddles and their ends with a learned potential, and not DFT (106 atoms): 22 s on one shared H100.", "rev-vdW-DF2 force constants of an adsorbate by finite differences in our DFT code, 2 runs (106 atoms): 675 to 1,037 s each on 16 vCPUs (AMD EPYC, Intel Xeon)."]}